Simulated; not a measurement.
{"formula": "MoCr3Rh4", "space_group": "I4/mmm", "property": "relaxed structure and formation energy", "method": {"name": "r²SCAN", "program": "dft", "known_error": "On magnetic metals in our tests, it missed measured formation enthalpies by 0.08 eV per atom and volumes by 2% on average. Its competing phases and elements may have used any of our builds. Put on one zero, their energies agreed within 0.13 meV per atom in nine of ten, but about one magnetic run in fifty ended in another state."}, "notes": ["A learned potential took the relaxation's first steps, and DFT finished it. No distortion of lower symmetry was looked for, except any that an order of spins or orbitals brings, so the crystal may be unstable against one.", "In our tests the cohesive energies of 22 transition metals missed by 0.4 eV per atom on average, and a compound carries its elements' errors in proportion.", "The states at the Fermi level are averaged over about 0.1 eV.", "A label such as Cr1 counts that element's sites, in the structure's order.", "The formation energy is relative to bcc Mo, antiferromagnetic bcc Cr and fcc Rh.", "Our list of phases has no other structure of this formula, so none was compared.", "r²SCAN puts the magnetic metals Cr, Fe and Co too low in energy beside many of their compounds, so one that has been made can seem unstable, most of all where that element is among its competing phases. In our tests, the formation energies of CoSb, Co₂P, Zr₂Co, HfCo₂, FeGe, FeSi and Cr₃Si lay about 0.1 to 0.2 eV per atom above measured ones, but those of Pt's alloys with Cr or Fe (CrPt₃, FePt, FePt₃ and Fe₃Pt) lay about as far below.", "r²SCAN can give a metal moments that are too large, or that the real one lacks, and can choose the wrong order.", "r²SCAN's large moments on Cr made several metals' volumes over 5% too large in our tests."], "values": {"formation_energy_eV_per_atom": -0.136, "energy_above_hull_meV_per_atom": 40, "cohesive_energy_eV_per_atom": 4.87, "band_gap_eV": 0.0, "states_at_fermi_level_per_eV_per_atom": 0.81, "unenhanced_sommerfeld_coefficient_mJ_per_K2_per_mol_of_atoms": 1.9, "density_g_per_cm3": 9.96, "volume_Å3_per_atom": 13.83, "magnetic_order": "antiferromagnetic", "kind_of_order_is_decided_in_this_method": true, "net_moment_μB_per_formula_unit": 0.0, "dimensions_of_bonding": 3, "is_polar": false, "nearest_neighbours_Å": {"Cr–Rh": 2.67, "Mo–Rh": 2.67}, "neighbours": {"Mo": "8 Rh at 2.67 Å and 4 Cr at 2.73 Å [cuboctahedron]", "Cr1": "8 Rh at 2.67 Å and 4 Mo at 2.73 Å [cuboctahedron]", "Cr2": "8 Rh at 2.69 Å and 4 Cr at 2.73 Å [cuboctahedron]", "Rh": "2 Mo at 2.67 Å, 6 Cr (2 at 2.67 and 4 at 2.69 Å) and 4 Rh at 2.73 Å [cuboctahedron]"}, "shortest_distances_of_other_pairs_Å": {"Mo–Mo": 3.86}, "lowest_mixture_of_other_formulas": [{"formula": "CrRh", "space_group": "Pmma", "share_of_atoms": 0.5, "formation_energy_eV_per_atom": -0.159, "structure_is_by_analogy": true}, {"formula": "MoRh2", "space_group": "Pnma", "share_of_atoms": 0.375, "formation_energy_eV_per_atom": -0.256, "structure_is_from": "Alexandria"}, {"formula": "Cr", "share_of_atoms": 0.125}], "energy_above_that_mixture_meV_per_atom": 40}, "structure": {"cell": {"a": 3.858, "c": 14.869}, "sites": [["Mo", "2a", 0, 0, 0], ["Cr", "2b", 0, 0, 0.5], ["Cr", "4e", 0, 0, 0.25], ["Rh", "8g", 0, 0.5, 0.1241]], "relaxed_in": "r²SCAN", "before_relaxation": {"source": "a calculated one from the Alexandria database", "space_group": "I4/mmm", "cell": {"a": 3.792, "c": 15.01}, "sites": [["Mo", "2a", 0, 0, 0], ["Cr", "2b", 0, 0, 0.5], ["Cr", "4e", 0, 0, 0.2507], ["Rh", "8g", 0, 0.5, 0.1303]]}}, "notes_on_the_results": {"notes": ["The hull is built from a list of measured and predicted phases of these elements, in the same method. Most of those were relaxed by a learned potential and then loosely by DFT, which in a few left the potential's cell as it was. Where a further search of such a phase's structure and magnetic order ended lower and lowers the hull, that result counts."]}, "run_times": {"relaxation_and_ground_state": ["The learned potential PET-OMat, first guess at the structure, which DFT may not use (8 atoms): 8 s on 4 vCPUs (AMD EPYC).", "r²SCAN single point, 2 runs (8 atoms, spin-polarised): 32 s (100 k-points) and 55 s (400 k-points, light settings) on 4 vCPUs (Intel Xeon).", "r²SCAN relaxation, 3 runs (spin-polarised): from 8 s (8 atoms, 400 k-points, 7 steps) to 55 s (16 atoms, 196 k-points, 6 steps) on 16 vCPUs, summing to 83 s.", "r²SCAN single point, 9 runs: from 4 s (8 atoms, 400 k-points, light settings) to 36 s (8 atoms, 800 k-points, spin-polarised) on 4 vCPUs, summing to 1.9 min.", "r²SCAN single point, 5 runs (16 atoms, spin-polarised): from 13 s (200 k-points, light settings) to 38 s (288 k-points, light settings) on 16 vCPUs (Intel Xeon), summing to 1.8 min.", "r²SCAN single point with band energies (16 atoms, 392 k-points, bands at 111 k-points, spin-polarised): 25 s on 16 vCPUs (AMD EPYC).", "Together these used 72 vCPU-minutes."]}}